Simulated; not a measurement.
{"fragment": "OH", "formula": "HO", "covered_by": "CO*, 6 in the cell, or 6.0 a nm²", "face": "Rh(111)", "about": "Part of a network of reactions for the thermal atomic layer deposition of Rh on itself. The slab was cut from the crystal at rev-vdW-DF2's lattice (a = 3.811 Å), and is 6.6 Å thick, with its lowest 50% of atoms held. In rev-vdW-DF2's tests of this slab with Cl, CO and an adatom, a finer k-mesh than the energies' moved an energy of adsorption by up to 0.01 eV (0.6%), a wider cell (where the site was the same) by 0.04 eV (2.1%), and more held layers by 0.06 eV (3.0%), where the percentages are of those energies' mean size. The clean slab has no moment in rev-vdW-DF2, but r²SCAN+rVV10 has a magnetic state that is 3 meV an atom lower, which isn't used.", "method": "Plane-wave PAW DFT in our DFT code. rev-vdW-DF2 made the structures and vibrations, from starts that learned potentials proposed, and r²SCAN+rVV10, optB88-vdW and RPBE are single points on those structures. optB88-vdW is close kin to rev-vdW-DF2, so their agreement shows little. RPBE has no dispersion, so it binds large fragments too weakly, to the slab and to each other. A star marks what is adsorbed. Energies are electronic, with no zero-point energy unless they say so. PET-MAD ran with D3 dispersion. The slab is Rh64, with its lowest 32 atoms held, in a cell of 1.01 nm² by 22.5 Å, with a dipole correction. Its k-mesh is 2×2 shifted for structures and 3×3 shifted for energies, which are extrapolated from a Gaussian smearing of 0.2 eV. Each energy had a search for lower electronic states. rev-vdW-DF2's also tested for a magnet, and the other methods have spin only where it found one. In a bond or a structure the slab's atoms are marked (s) and the layer's (l), and z is from the slab's highest atom under the layer alone. Atoms count as bonded within 1.22 times the sum of their covalent radii plus 0.1 Å, and hollows of different stacking aren't told apart. Wavenumbers are with the slab held still, so by the reduced mass the stretch of a bond to one of its atoms is too low, by up to about half where that atom is much the lighter. The layer is held still too, so the stretch of a heavy atom's bond to one of its light atoms can be several times too low. The layer's copies are spectators, and whatever the equation names is added to them. Every structure has that same count, which stay whole on the slab but are arranged anew, and its energy is taken against the layer alone, as its own search arranged it, which needn't be the lowest way. What is added can squeeze the spectators into the rest of a small cell, which can cost more than on a wide face at this coverage. Only a metal atom that is added, bare or in a complex, may bond to spectators, and not if one of its ligands is their like. Any other bond to one counts as another species, and so as another step. Whether such a layer would form, or last at a process's temperature, isn't tested here.", "the_layer_alone_in_rev-vdW-DF2": {"copies_by_their_bonds": {"C to 3 Rh": 6}}, "known_errors": ["Against 9 binding energies of H, O and small molecules on Ru, Rh and Ir, derived from measurements, the mean absolute error was 0.33 eV (29% of the mean size) in rev-vdW-DF2, 0.49 (43%) in r²SCAN+rVV10, 0.33 (29%) in optB88-vdW and 0.29 (25%) in RPBE. In rev-vdW-DF2, all of them were too strong. RPBE's error is mostly that of NH₃ and two alkanes, which it binds too weakly or not at all. In rev-vdW-DF2, 7 differences between them of over 0.2 eV (0.61 on average) were 25% off, and 100% had the right sign. So rev-vdW-DF2 missed our pass mark (0.2 eV and 25%, with differences under 50% off and 85% right in sign). Trends between faces are barely tested. No measured case had a halogen, a precursor or a large ligand, or was on Mo or a compound.", "That check is of clean faces. Among spectators only two values were checked, water's binding among O on Ru and CO's barrier to burning among O on Rh (with 0.44 of a layer, against the measured 0.5), and the mean absolute error was 0.18 eV (20% of the mean size) in rev-vdW-DF2, 0.33 (37%) in r²SCAN+rVV10, 0.18 (21%) in optB88-vdW and 0.27 (30%) in RPBE. These are too few for a pass.", "A lower arrangement may exist. A fragment that is no step's reactant has seldom had such a start.", "Of 161 random states and tops on covered faces, a search twice as long from another seed found one lower by over 0.1 eV for 29 (18%), by 1.12 eV at most, and only a higher one for 25. It found one for 1 of the 2 that had none.", "In 14 random cases with no spin in the narrower cells, VASP's r²SCAN+rVV10 gave the saddles' heights over their two ends within 0.008 eV of this program's on average (1.0% of their mean size), and 0.04 eV at worst."], "search": "The learned potential PET-MAD relaxed 72 starts, and then 32 changes to the lowest. Another learned potential relaxed the lowest again. DFT relaxed 5 of the proposed structures.", "reaction": "H2O(g) → OH* + 0.5 H2(g)", "its_energy_eV": {"covered": {"rev-vdW-DF2": -0.06, "r²SCAN+rVV10": -0.25, "optB88-vdW": -0.1, "RPBE": 0.52, "range": "0.77 eV, 331% of their mean size (0.19 eV without RPBE)", "signs": "differ, but only by RPBE's"}, "clean": {"rev-vdW-DF2": -0.02, "r²SCAN+rVV10": -0.18, "optB88-vdW": -0.05, "RPBE": 0.53}}, "rise_from_the_clean_face_eV": {"rev-vdW-DF2": -0.04, "r²SCAN+rVV10": -0.06, "optB88-vdW": -0.05, "RPBE": -0.01, "range": "0.05 eV, of values near zero (0.02 eV without RPBE)", "signs": "too near zero to tell"}, "in_rev-vdW-DF2": {"bonded": "O to 3 Rh", "bonded_on_the_clean_face": "O to 3 Rh", "bonds_to_the_slab_Å": {"O1–Rh(s)": [2.12, 2.13, 2.14]}, "own_bonds_Å": {"O1–H2": 0.98}, "bader_charge_e": -0.41, "bader_charges_e": {"O1": -1.01, "H2": 0.61}, "work_function_eV": {"the_layer_alone": 6.9, "with_it": 6.58}, "wavenumbers_cm-1": "217 231 414 526 552 3583", "to_the_nearest_spectators_Å": ["O1–C(l) 3.18", "O1–C(l) 3.19", "O1–C(l) 4.04"], "structure_Å": "O1 0.00 0.00 1.35; H2 -0.01 0.03 2.33; Rh(s) 0.01 -1.51 -0.15; Rh(s) -1.36 0.84 -0.06; Rh(s) 1.37 0.84 -0.06; C(l) -2.72 1.66 1.35; C(l) 2.73 1.66 1.36; C(l) -2.66 -3.04 1.33"}, "run_times": ["a search for a fragment's layers with the learned potential PET-MAD (104 atoms): 1,546 s on 16 vCPUs (AMD EPYC).", "anneals by molecular dynamics, and relaxations with a learned potential, and not DFT (76 atoms): 81 s on one shared H100.", "relaxations with a learned potential, and not DFT, 2 runs (76 to 78 atoms): 2 s each on one shared H100.", "rev-vdW-DF2 relaxation of a slab in our DFT code, 9 runs (76 to 78 atoms): 40 to 188 s each on 16 vCPUs (AMD EPYC, Intel Xeon).", "rev-vdW-DF2 single point on a slab in our DFT code, with a search for lower electronic states, 4 runs (76 to 78 atoms): 33 to 343 s each on 16 vCPUs (AMD EPYC).", "a search for a fragment's poses with the learned potential PET-MAD (66 atoms): 67 s on 16 vCPUs (AMD EPYC).", "a search for a fragment's poses among spectators with the learned potential PET-MAD (78 atoms): 207 s on 16 vCPUs (Intel Xeon).", "r²SCAN+rVV10 single point on a slab in our DFT code, with a search for lower electronic states, 2 runs (76 to 78 atoms): 191 to 203 s each on 16 vCPUs (AMD EPYC, Intel Xeon).", "optB88-vdW single point on a slab in our DFT code, with a search for lower electronic states, 2 runs (76 to 78 atoms): 56 to 72 s each on 16 vCPUs (AMD EPYC, Intel Xeon).", "RPBE single point on a slab in our DFT code, with a search for lower electronic states, 2 runs (76 to 78 atoms): 34 to 45 s each on 16 vCPUs (AMD EPYC).", "rev-vdW-DF2 force constants of an adsorbate by finite differences in our DFT code (78 atoms): 218 s on 16 vCPUs (Intel Xeon)."]}